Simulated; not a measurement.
{"material": "amorphous SiO₂/largely crystalline HfO₂ with an oxide layer of 50% Ga and 50% Sc, at 3.6×10¹⁴ cations/cm²", "family": "thinner and thicker dipole layers between amorphous silica and largely crystalline hafnia", "design": {"dopant": "Sc", "codopant": "Ga", "share": 50, "cations": 4}, "added_cations_1e14_per_cm2": {"Ga": 1.81, "Sc": 1.81}, "method": "Learned potentials made this structure. NEP89 quenched the two films, and PET-MAD relaxed them, and then, with every mass set to 25 u, melted the middle of the stack at 5000 K, held it at 3200 K for 4.5 ps, cooled it to 1400 K in 9 ps and then to 100 K, and relaxed it. r²SCAN at 500 eV (PAW, Γ point, dipole correction) then relaxed it for up to 12 steps, towards 0.12 eV/Å. Atoms tagged 0 stayed where the potentials put them, and those tagged 2 moved as one body. The undoped stacks' and crystalline oxides' values were calculated beforehand in the DFT code, with the same PAW files. A threshold shift is the vacuum step of a blank, which is the same stack with a layer of HfO₂, less this stack's. The blank's layer has as many cations as this one. What HSE06 adds to the blank is taken from a blank with eight. No cell was tested for whether bonds still join the silica to the hafnia.", "check_against_measurements": "At this dose the method failed its check. With La, Al and Y, mean shifts from the blank were 0.165 V off, where predicting no shift gives 0.166, though the three came out in the measured order. From the stack with no layer, which wasn't the check's zero, they were 0.05 V off. The measured values were interpolated or scaled from other doses, and the other elements and quantities are unchecked at this one. No measured shift was compared for Ga. Measured with Sc alone, in other stacks: −0.05 V for a whole film of its oxide, with fixed charge taken out (Adachi et al., ECS Transactions 11(4), 157, 2007).", "limits": "There is no silicon channel, gate metal or fixed charge, and the layer was put at the interface by hand. The potentials have no explicit long-range electrostatics. PET-MAD's energies favour large dipoles more than r²SCAN's do, so it probably exaggerates differences between layers. The slab's free faces can set its gap. The melt's height is fixed by an assumed volume for each oxide, which the added thickness mostly repeats.", "note": "This is one small glass. Its step scatters from glass to glass by 0.6 to 1.2 V, depending on the layer, so only the mean of many is a prediction. A state's shares are as the DFT code divides it among the atoms, and another division would give other shares.", "zero_of_the_shifts": "The blank only adds HfO₂ to HfO₂, which should shift nothing, yet its vacuum step lies 0.21 ± 0.05 V from that of the stack with no layer, for an unknown cause. So the zero of these shifts is unsure by about that much, and those from the blank were mostly more negative than the measured ones. This layer's mean shift is negative from the blank and positive from the stack with no layer, so the calculation doesn't show which way it moves a threshold.", "threshold_shift_of_all_cells_V": {"mean": -0.055, "standard_error": 0.077, "cells": 127, "mean_from_the_stack_with_no_layer": 0.153}, "r2SCAN": {"vacuum_step_hafnia_less_silica_eV": -1.837, "slab_gap_eV": 3.846, "highest_filled_state_shares": {"O": 0.94, "Si": 0.0, "Hf": 0.05, "Ga": 0.0, "Sc": 0.0}, "lowest_empty_state_shares": {"O": 0.43, "Si": 0.0, "Hf": 0.55, "Ga": 0.01, "Sc": 0.02}, "threshold_shift_V": 0.851, "largest_force_left_eV_per_angstrom": 0.059, "dopants": {"Ga": {"effective_coordination_number": 3.99, "oxygen_bond_angstrom": 1.816, "share_of_its_oxygens_on_Si": 0.12, "share_of_its_oxygens_on_Hf": 0.88}, "Sc": {"effective_coordination_number": 4.51, "oxygen_bond_angstrom": 2.023, "share_of_its_oxygens_on_Si": 0.4, "share_of_its_oxygens_on_Hf": 0.7}}, "Si_O_Si_bridges": 40, "oxygens_on_one_Si": 15, "O_O_bonds": 0}, "structure_from_the_learned_potentials": {"cell_angstrom": [10.5, 10.5, 28.0], "elements": "O O Si O O O O O O Si Si O Si Si Si O O O Si O O O Si O O O Si Si O O Si O O O Si O Si O O Si O O O O O Si O Si O Si Si O O Si Si Si O O O O O Si O O O O Si Si O O O O Hf Hf O Hf O O Hf O Hf O O Hf Hf O Hf O Hf O O O O O O Hf O O O O O Hf O Hf O O Hf Hf O O Hf O O O O O O O O O Hf O O O O Hf O O Hf Hf Hf O O Hf O Hf Hf O O O O O Hf O O Ga O O Sc O O O Sc Ga", "tags": "1000010001111101010001000001111010010001110111011001110010010001001010101112121211112221212222111111221111212121222121221211221211112222222211221111111111", "positions_angstrom": [[5.256, 4.342, 10.43], [2.27, 1.735, 8.666], [4.449, 5.534, 6.469], [8.019, 7.15, 5.476], [8.524, 3.012, 6.701], [10.299, 5.159, 10.718], [5.318, 6.712, 5.728], [0.569, 9.319, 8.916], [6.514, 10.289, 7.966], [3.071, 0.816, 9.76], [2.388, 7.171, 12.348], [5.901, 8.65, 10.101], [0.739, 2.776, 12.826], [3.137, 10.208, 12.496], [6.81, 8.898, 8.784], [9.3, 9.457, 14.232], [5.598, 1.404, 6.104], [8.334, 9.036, 9.404], [6.651, 0.181, 6.368], [6.735, 7.722, 7.674], [9.37, 0.597, 8.12], [5.852, 2.142, 15.115], [8.494, 4.187, 7.813], [1.124, 5.967, 8.592], [9.398, 8.479, 7.167], [2.342, 7.92, 7.445], [1.857, 1.486, 7.079], [9.779, 3.647, 10.48], [4.571, 1.362, 10.136], [3.796, 6.439, 12.231], [5.782, 3.15, 13.88], [7.057, 4.287, 8.514], [4.486, 4.104, 13.97], [2.818, 5.676, 6.375], [5.484, 4.293, 8.858], [0.607, 1.46, 13.732], [4.62, 2.615, 6.601], [8.17, 0.663, 5.932], [8.886, 5.684, 7.397], [6.326, 9.297, 11.523], [2.518, 8.768, 12.587], [7.156, 3.977, 13.592], [1.88, 10.378, 6.847], [1.543, 6.468, 13.569], [0.364, 2.64, 11.238], [1.26, 5.685, 10.177], [4.791, 5.529, 8.064], [3.399, 2.132, 17.946], [6.887, 0.338, 11.229], [1.972, 9.331, 8.08], [1.638, 6.504, 7.125], [8.435, 3.319, 11.382], [2.126, 3.53, 13.178], [8.465, 3.21, 13.019], [9.27, 1.555, 6.797], [6.573, 7.714, 6.054], [1.525, 7.077, 10.97], [0.367, 1.914, 6.52], [4.869, 4.063, 5.869], [5.436, 2.298, 12.482], [4.868, 2.918, 8.203], [9.285, 6.987, 6.515], [3.149, 9.836, 9.072], [8.483, 1.782, 13.773], [9.59, 3.572, 8.841], [6.321, 9.27, 5.582], [5.489, 1.125, 11.423], [9.541, 9.507, 8.423], [2.491, 0.61, 11.297], [3.066, 2.214, 6.282], [2.384, 4.604, 10.508], [0.346, 6.641, 6.124], [2.84, 3.601, 15.161], [8.508, 4.463, 18.434], [6.545, 0.505, 18.798], [3.065, 0.832, 20.987], [8.238, 0.5, 16.579], [8.315, 9.924, 20.508], [5.017, 9.277, 18.418], [6.564, 7.519, 22.521], [8.348, 10.022, 18.38], [7.525, 3.051, 17.582], [10.231, 5.967, 18.93], [1.138, 10.035, 18.318], [10.065, 6.08, 20.998], [3.061, 4.706, 22.471], [8.318, 3.415, 22.094], [9.996, 8.771, 17.991], [4.816, 8.667, 22.092], [2.965, 0.8, 18.765], [1.316, 7.196, 20.706], [4.814, 1.951, 20.701], [4.815, 7.198, 20.703], [3.063, 9.956, 22.455], [3.148, 8.354, 15.352], [6.64, 6.82, 16.872], [2.795, 8.908, 17.971], [6.972, 8.522, 18.23], [1.069, 0.02, 16.346], [3.213, 0.44, 13.915], [10.063, 7.518, 22.521], [3.065, 6.079, 20.998], [2.716, 3.389, 18.642], [1.305, 4.708, 18.075], [4.936, 2.682, 17.945], [3.155, 4.982, 16.596], [6.564, 6.082, 20.995], [9.689, 0.63, 14.923], [10.069, 2.266, 22.514], [10.033, 0.639, 18.901], [8.315, 8.67, 22.093], [6.556, 5.64, 18.899], [8.32, 4.674, 20.515], [1.319, 1.95, 20.696], [1.31, 9.922, 20.508], [10.23, 3.547, 18.189], [6.567, 9.962, 22.464], [4.817, 7.425, 17.629], [4.82, 9.923, 20.509], [10.07, 4.708, 22.472], [3.056, 10.208, 15.75], [3.065, 2.262, 22.521], [6.888, 7.964, 15.368], [5.704, 5.136, 16.552], [4.811, 4.672, 20.515], [4.814, 3.415, 22.096], [8.54, 5.983, 16.999], [6.566, 4.709, 22.466], [4.692, 4.827, 18.24], [6.455, 1.606, 16.913], [0.184, 5.617, 14.608], [0.878, 6.465, 16.537], [8.314, 7.199, 20.704], [10.067, 0.831, 20.988], [6.565, 2.268, 22.517], [1.315, 8.666, 22.092], [6.565, 0.833, 20.989], [3.068, 7.516, 22.524], [10.064, 9.96, 22.463], [8.316, 1.95, 20.701], [3.015, 1.962, 16.356], [2.982, 5.969, 18.85], [1.318, 3.415, 22.094], [1.315, 4.671, 20.513], [9.984, 3.872, 13.397], [9.933, 7.063, 17.49], [0.975, 4.023, 15.716], [9.113, 6.591, 14.228], [3.856, 4.55, 11.78], [4.855, 10.465, 16.818], [4.816, 10.12, 12.066], [7.078, 8.396, 12.528], [2.961, 7.137, 16.843], [8.087, 8.088, 14.037]]}, "structure_after_r2SCAN": {"cell_angstrom": [10.5, 10.5, 28.0], "elements": "O O Si O O O O O O Si Si O Si Si Si O O O Si O O O Si O O O Si Si O O Si O O O Si O Si O O Si O O O O O Si O Si O Si Si O O Si Si Si O O O O O Si O O O O Si Si O O O O Hf Hf O Hf O O Hf O Hf O O Hf Hf O Hf O Hf O O O O O O Hf O O O O O Hf O Hf O O Hf Hf O O Hf O O O O O O O O O Hf O O O O Hf O O Hf Hf Hf O O Hf O Hf Hf O O O O O Hf O O Ga O O Sc O O O Sc Ga", "tags": "1000010001111101010001000001111010010001110111011001110010010001001010101112121211112221212222111111221111212121222121221211221211112222222211221111111111", "positions_angstrom": [[5.244, 4.373, 10.424], [2.27, 1.735, 8.666], [4.449, 5.534, 6.469], [8.019, 7.15, 5.476], [8.524, 3.012, 6.701], [10.222, 5.224, 10.701], [5.318, 6.712, 5.728], [0.569, 9.319, 8.916], [6.514, 10.289, 7.966], [3.083, 0.827, 9.728], [2.318, 7.308, 12.299], [5.846, 8.681, 10.061], [0.617, 2.895, 12.827], [3.091, 10.316, 12.444], [6.81, 8.898, 8.784], [9.231, 9.573, 14.221], [5.598, 1.404, 6.104], [8.33, 9.035, 9.404], [6.651, 0.181, 6.368], [6.735, 7.722, 7.674], [9.37, 0.597, 8.12], [5.671, 2.315, 15.026], [8.494, 4.187, 7.813], [1.124, 5.967, 8.592], [9.398, 8.479, 7.167], [2.342, 7.92, 7.445], [1.857, 1.486, 7.079], [9.721, 3.704, 10.466], [4.584, 1.359, 10.083], [3.746, 6.626, 12.152], [5.675, 3.281, 13.767], [7.057, 4.287, 8.514], [4.384, 4.24, 13.809], [2.818, 5.676, 6.375], [5.484, 4.293, 8.858], [0.504, 1.596, 13.746], [4.62, 2.615, 6.601], [8.17, 0.663, 5.932], [8.886, 5.684, 7.397], [6.254, 9.336, 11.478], [2.411, 8.906, 12.529], [7.047, 4.112, 13.509], [1.88, 10.378, 6.847], [1.511, 6.591, 13.54], [0.285, 2.709, 11.244], [1.189, 5.75, 10.181], [4.791, 5.529, 8.064], [3.187, 2.4, 17.816], [6.858, 0.362, 11.205], [1.972, 9.331, 8.08], [1.638, 6.504, 7.125], [8.347, 3.398, 11.32], [1.952, 3.729, 13.172], [8.343, 3.315, 12.952], [9.27, 1.555, 6.797], [6.573, 7.714, 6.054], [1.42, 7.16, 10.95], [0.367, 1.914, 6.52], [4.869, 4.063, 5.869], [5.413, 2.36, 12.414], [4.868, 2.918, 8.203], [9.285, 6.987, 6.515], [3.149, 9.836, 9.072], [8.349, 1.895, 13.704], [9.59, 3.572, 8.841], [6.321, 9.27, 5.582], [5.475, 1.169, 11.384], [9.541, 9.507, 8.423], [2.464, 0.71, 11.243], [3.066, 2.214, 6.282], [2.314, 4.684, 10.536], [0.346, 6.641, 6.124], [2.738, 3.872, 15.072], [8.252, 4.729, 18.291], [6.313, 0.733, 18.67], [2.809, 1.102, 20.836], [8.023, 0.716, 16.467], [8.059, 10.194, 20.357], [4.78, 9.493, 18.294], [6.307, 7.789, 22.37], [8.115, 10.23, 18.249], [7.31, 3.281, 17.474], [9.977, 6.25, 18.779], [0.896, 10.282, 18.193], [9.808, 6.35, 20.847], [2.805, 4.976, 22.321], [8.062, 3.685, 21.943], [9.77, 9.013, 17.813], [4.56, 8.937, 21.941], [2.705, 1.086, 18.628], [1.06, 7.466, 20.555], [4.557, 2.221, 20.55], [4.559, 7.468, 20.552], [2.806, 10.226, 22.304], [2.907, 8.631, 15.23], [6.409, 7.066, 16.726], [2.574, 9.181, 17.848], [6.732, 8.741, 18.106], [0.845, 0.29, 16.237], [3.15, 0.625, 13.817], [9.807, 7.788, 22.37], [2.809, 6.349, 20.847], [2.497, 3.677, 18.46], [1.043, 4.965, 17.928], [4.724, 2.939, 17.827], [3.026, 5.31, 16.42], [6.308, 6.352, 20.844], [9.548, 0.767, 14.897], [9.812, 2.536, 22.364], [9.785, 0.871, 18.758], [8.059, 8.94, 21.942], [6.315, 5.91, 18.761], [8.064, 4.944, 20.364], [1.063, 2.22, 20.545], [1.054, 10.192, 20.357], [9.975, 3.814, 18.078], [6.311, 10.232, 22.313], [4.577, 7.654, 17.464], [4.564, 10.193, 20.358], [9.813, 4.978, 22.321], [2.852, 10.472, 15.65], [2.809, 2.532, 22.37], [6.757, 8.22, 15.249], [5.538, 5.34, 16.422], [4.554, 4.942, 20.364], [4.558, 3.685, 21.945], [8.299, 6.222, 16.848], [6.309, 4.979, 22.315], [4.462, 5.095, 18.087], [6.256, 1.823, 16.825], [0.076, 5.751, 14.487], [0.66, 6.695, 16.404], [8.057, 7.469, 20.553], [9.811, 1.101, 20.837], [6.309, 2.538, 22.366], [1.059, 8.936, 21.942], [6.309, 1.103, 20.838], [2.811, 7.786, 22.373], [9.808, 10.23, 22.312], [8.06, 2.22, 20.55], [2.845, 2.216, 16.221], [2.719, 6.239, 18.699], [1.061, 3.684, 21.943], [1.059, 4.94, 20.362], [9.848, 3.982, 13.357], [9.691, 7.306, 17.301], [0.859, 4.238, 15.705], [9.013, 6.726, 14.131], [3.835, 4.727, 11.717], [4.642, 10.681, 16.71], [4.773, 10.173, 12.043], [7.023, 8.407, 12.441], [2.711, 7.4, 16.704], [8.006, 8.227, 13.96]]}, "run_times": ["melt and quench of 2 cells with the learned potential PET-MAD, 64 runs (154 atoms): 1,962 to 5,348 s each on 4 vCPUs (AMD EPYC, Intel Xeon).", "r²SCAN relaxation, 128 runs (154 atoms): 89 to 797 s each on 16 vCPUs (AMD EPYC, Intel Xeon).", "HSE06 single point, 4 runs (154 atoms): 390 to 873 s each on 16 vCPUs (AMD EPYC, Intel Xeon)."]}